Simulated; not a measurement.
{"formula": "RbCa(NH2)3", "space_group": "C2/c", "property": "refractive index and optical absorption", "method": {"name": "r²SCAN by independent particles, moved to HSE06's gap, without excitons, local fields, phonons or spin–orbit coupling", "program": "dft", "known_error": "In our tests on 54 crystals with direct gaps over 1.2 eV, it missed the refractive index measured below the gap by 3% on average, while Abbe numbers were about a quarter too high, and absorption near the edge was often only half the measured."}, "notes": ["The onsets share the error of HSE06's gap. In our tests on 150 semiconductors to which it gave 1 to 4 eV, HSE06 missed the measured gap by 0.3 eV on average, and was up to about 1 eV too narrow in ionic ones.", "The remaining notes are on the crystal's structure and ground state.", "The gap in r²SCAN is typically 20 to 30% too narrow, by our tests."], "values": {"refractive_index_at_long_wavelengths": 1.63, "electronic_permittivity": 2.66, "refractive_index_at_589_nm": 1.66, "refractive_index_at_589_nm_by_polarisation": {"perpendicular to the bc plane": 1.63, "along b": 1.64, "along c": 1.7}, "birefringence_at_long_wavelengths": 0.05, "birefringence_at_589_nm": 0.068, "abbe_number": 31, "onset_of_direct_absorption_at_1_per_μm_eV": 3.65, "onset_above_band_gap_eV": 0.17, "onset_of_direct_absorption_at_10_per_μm_eV": 5.85, "direct_absorption_at_589_nm_per_μm": 0, "efficiency_of_an_ideal_solar_cell_0.5_μm_thick_by_direct_absorption_percent": 0.6}, "structure": {"cell": {"a": 7.096, "b": 11.754, "c": 6.621, "beta": 110.56}, "sites": [["Rb", "4e", 0, 0.2891, 0.25], ["Ca", "4a", 0, 0, 0], ["N", "4e", 0, 0.8399, 0.25], ["N", "8f", 0.2489, 0.0741, 0.3434], ["H", "8f", 0.1156, 0.2146, 0.8237], ["H", "8f", 0.1634, 0.367, 0.6948], ["H", "8f", 0.1519, 0.4916, 0.6017]], "relaxed_in": "r²SCAN", "starting_structure": "a measured one from the Crystallography Open Database"}, "ground_state": {"method": "r²SCAN", "program": "dft", "energy_above_hull_meV_per_atom": 0, "magnetic_order": "none"}, "notes_on_the_results": {"notes": ["Every transition is moved up by 0.88 eV, which makes the least direct gap 3.61 eV, as in HSE06. The band gap in HSE06 is 3.47 eV, and without phonons nothing is absorbed between the two.", "The transition across r²SCAN's least direct gap, at Γ, is allowed: its Kane energy 2|p|²/m is 1.14 eV, as a mean over polarisations.", "Some polarisation reaches 1 per μm at 3.61 eV, and at 4.29 eV all of them do, a spread of 0.67 eV. The first polarisation lies at 8° from c and the last along b, 90° apart.", "Up to 11 eV, the mean ε₂, smoothed, has peaks of 1.0 at 6.1 eV, 2.2 at 7.7 eV and 2.6 at 9.8 eV."]}, "run_times": {"this_property": ["HSE06 single point with band energies (22 atoms, 36 k-points, bands at 3 k-points): 13 s on 16 vCPUs (AMD EPYC).", "r²SCAN single point with independent-particle optics, 2 runs (22 atoms, 80 k-points): 13 s (1 k-point for the optics, 43 empty bands) and 2.6 min (70 empty bands) on 4 vCPUs (AMD EPYC).", "Together these used 15 vCPU-minutes."]}}